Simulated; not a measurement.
{"formula": "PtAl", "space_group": "P2_13", "property": "relaxed structure and ground state", "method": {"name": "SCAN", "program": "VASP 6.6.1", "in_general": "The crystal is relaxed with density functional theory in VASP, a plane-wave PAW code, using SCAN, a meta-GGA functional, with spin. DFT starts from a learned potential's guess (PET-MAD or PET-OMat) where that lies near the starting structure, and from the starting structure too where the guess goes far. A few collinear magnetic orders are tried wherever a moment survives, and the relaxation keeps the starting symmetry unless such an order lowers it. All this is at 0 K, for perfectly ordered crystals, without zero-point energy, spin–orbit coupling, a Hubbard U or long-range dispersion forces. VASP gives the energies, forces and stresses, and our own optimiser moves the atoms and the cell, with the stress corrected for the finite cutoff."}, "values": {"volume_Å3_per_atom": 14.18, "density_g_per_cm3": 13.0, "formation_energy_eV_per_atom": -1.302, "band_gap_eV": 0.0, "magnetic_order": "none"}, "structure": {"cell": {"a": 4.841}, "sites": [["Pt", "4a", 0.0969, 0.0969, 0.0969], ["Al", "4a", 0.4054, 0.4054, 0.4054]], "relaxed_in": "SCAN", "starting_structure": "a calculated one from the Materials Project", "before_relaxation": {"space_group": "P2_13", "cell": {"a": 4.879}, "sites": [["Pt", "4a", 0.0949, 0.0949, 0.0949], ["Al", "4a", 0.406, 0.406, 0.406]]}}, "notes_on_the_results": {"notes": ["Relaxed PtAl: space group P2_13, 8 atoms in the primitive cell, 14.18 Å³ per atom, 13.00 g/cm³", "Neighbours: Pt has 7 Al (3 at 2.58, 1 at 2.59 and 3 at 2.60 Å) and 6 Pt at 2.99 Å. Al has 7 Pt (3 at 2.58, 1 at 2.59 and 3 at 2.60 Å) and 6 Al at 2.99 Å.", "Formation energy: −1.302 eV per atom, from fcc Pt (space group Fm-3m, ferromagnetic in SCAN, unlike the real metal) and fcc Al (space group Fm-3m).", "Magnetism: no moments. No lower state came from starting with parallel spins.", "Band gap (SCAN): none, so it is a metal. Its electrons could fill whole bands, but these overlap the next by at least 1.13 eV. The density of states at the Fermi level, averaged over about 0.1 eV, is 0.13 per eV per atom."]}, "run_times": {"this_calculation": ["VASP, SCAN single point, 4 runs (8 atoms): from 46 s (250 k-points, light settings) to 1.8 min (250 k-points, spin-polarised, light settings) on 4 vCPUs (AMD EPYC), summing to 5.3 min.", "The learned potential PET-OMat, finite-difference Hessian to precondition DFT's relaxation (8 atoms): 9 s on 4 vCPUs (AMD EPYC).", "VASP, SCAN relaxation (8 atoms, 250 k-points, 4 steps): 4.5 min on 4 vCPUs (AMD EPYC).", "VASP, SCAN single point with band energies (8 atoms, 432 k-points, bands at 69 k-points): 4.1 min on 4 vCPUs (AMD EPYC).", "Together these used 57 vCPU-minutes."]}}